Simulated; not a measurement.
{"reaction": "[ZnMe(vinyl)]2 → 2 ZnMe(vinyl)", "what": "Splitting the dimer of methyl(vinyl)zinc, in the gas", "ligands": {"Me": "methyl", "vinyl": "vinyl"}, "about": "Each species is calculated as one uncharged molecule in vacuum, in its lowest form found, whatever its form in a real solid, liquid or vapour. Molecules are chosen to fill series, and some have never been made.", "series": ["Splitting the dimer of Zn(vinyl)Z, in the gas", "Splitting the dimer of ZnMeZ, in the gas"], "method": {"program": "The DFT code, in Gaussian basis sets, with all electrons and scalar relativity (X2C).", "structures": "Shapes, conformers and spins were searched with the learned potential OrbMol-v2. The lowest few of each spin were then relaxed in PBE0-D3(BJ), which also gave the harmonic vibrations. That used x2c-TZVPPall on C and H, and the energies' basis on other atoms.", "energies": "Single points on those structures, each with a search for lower electronic states, in x2c-TZVPPall (quadruple zeta from K on) with added diffuse functions, and with no counterpoise correction. Open shells are unrestricted, and so is a singlet where that lowers it. Each species has the spin that is lowest in ωB97M-V, which is the main method. ωB97M(2) is a double hybrid.", "CCSD(T)": "On restricted Hartree–Fock orbitals, in x2c-TZVPPall, plus MP2's change on going to x2c-QZVPPall with added diffuse functions. Hf to Hg instead have cc-pwCVTZ-PP and cc-pwCVQZ-PP, with core potentials. The valence is correlated, with any shells just under it, and the rest is frozen. It isn't extrapolated to a complete basis.", "thermal_terms": "An ideal gas at 1 bar, of rigid rotors with PBE0-D3(BJ)'s unscaled harmonic vibrations. The entropy of modes under about 100 cm⁻¹ is damped by Grimme's formula. Only one conformer counts, so entropies and free energies of floppy molecules are rough. All the methods share these terms, and the spin–orbit shift.", "charges_and_bond_orders": "Intrinsic charges and spin populations come from the DFT code's own form of intrinsic atomic orbitals, and bond orders are Wiberg–Mayer indices in similar orbitals.", "spin_orbit_coupling": "Only degenerate radicals' first-order lowering is counted, from their PBE0 orbitals, or for a free atom from the DFT code's built-in PBE atom."}, "check_against_measurements": "This reaction counts as unchecked, as the check had too few cases like it. On 20 measured enthalpies of splitting dimers (halides of Li, Na, K, Al, Ga, In, Sn and Fe, and Al2Me6), ωB97M-V is off by a mean of 5 kJ/mol (3.1%), and passes the marks that were set beforehand.", "check_of_the_search": "Of 139 random reactions that were searched again, with 2.5 times the effort and other random starts, 0 of 263 species and 2 of 32 saddles came out over 4 kJ/mol lower. The largest fall in a barrier was 41 kJ/mol (13%). The reaction enthalpies moved by a mean of 0.1 kJ/mol (0.04%). That leaves out 1 whose repeat hadn't ended.", "products_less_reactants": {"enthalpy_at_298_K_kJ_per_mol": {"ωB97M-V": 30.7, "PBE0-D3(BJ)": 32.3, "r²SCAN-D4": 34.3, "ωB97M(2)": 32.0, "CCSD(T)": 37.4}, "agreement": "The 5 values agree on its sign. They span 7 kJ/mol, or 22% of ωB97M-V's.", "its_parts_kJ_per_mol": {"ωB97M-V electronic energy": 35.4, "spin–orbit shift": 0.0, "PBE0-D3(BJ) zero-point energy": -2.9, "heating to 298 K": -1.8}, "PBE0-D3(BJ)_entropy_at_298_K_J_per_mol_K": 164, "ωB97M-V_Gibbs_energy_at_1_bar_kJ_per_mol": {"298 K": -18, "500 K": -54, "700 K": -90}, "D3(BJ)_dispersion's_part_of_PBE0's_value_kJ_per_mol": 20.5}, "ceilings_on_the_rate": {"method": "A rough ceiling, as no path was searched: the equilibrium constant, times the rate at which the two products would rejoin if every collision of hard spheres 5 Å across did so, and at most kT/h. A barrier to rejoining, a change of spin or the need to line up makes the real rate lower, perhaps by powers of ten. It's the forward rate alone, in the high-pressure limit, so a small molecule at a reactor's pressure can be far slower, and a surface far faster. The rates aren't checked against measurements, and an error of 10 kJ/mol changes one 8-fold at 300 °C. The methods share their entropies, whose error can be tenfold too, and isn't in the spread.", "200 °C": "In every method it's at the cap that kT/h sets, 10^13.0 per s, so the energies don't limit it.", "300 °C": "In every method it's at the cap that kT/h sets, 10^13.1 per s, so the energies don't limit it.", "400 °C": "In every method it's at the cap that kT/h sets, 10^13.1 per s, so the energies don't limit it."}, "species": [{"species": "[ZnMe(vinyl)]2", "name": "methyl(vinyl)zinc dimer", "formula": "C6H12Zn2", "spin": "singlet", "starts_relaxed": {"by the learned potential": 64, "by DFT, until clearly higher": 3}, "in_PBE0-D3(BJ)": {"bonds_to_the_centre": [{"ligand": "Me", "count": 2, "distances_Å": {"Zn–C": 1.929}, "bond_order": 0.58, "relaxed_force_constant_N_per_m": 226, "ligand's_intrinsic_charge_e": -0.58}, {"ligand": "vinyl", "count": 2, "distances_Å": {"Zn–C": 1.947}, "bond_order": 0.47, "relaxed_force_constant_N_per_m": 198, "ligand's_intrinsic_charge_e": -0.64}], "angles_degrees": {"C–Zn–C": [167]}, "distance_between_the_centres_Å": 3.136, "bond_order_between_the_centres": 0.0, "centre's_charge_e": {"intrinsic": 1.22, "Bader": 0.86}, "dipole_moment_D": 0.68, "highest_filled_level_eV": -7.16, "orbital_gap_eV": 5.7, "zero_point_energy_kJ_per_mol": 405.8, "entropy_at_298_K_J_per_mol_K": 504, "strongest_harmonic_infrared_bands_[cm⁻¹,km/mol]": [[422, 90], [597, 78], [673, 48], [698, 82], [996, 86]], "atoms_Å": "Zn 0.000 0.000 0.000; C 0.046 -1.601 1.075; H -0.240 -1.421 2.113; H 1.049 -2.035 1.070; H -0.634 -2.350 0.662; C 0.285 -1.322 -2.662; C 1.431 -0.827 -2.180; H -0.497 -0.687 -3.071; H 0.068 -2.388 -2.682; H 2.134 -1.574 -1.809; Zn 1.949 1.048 -2.222; C 2.844 2.745 -2.421; H 3.876 2.640 -2.760; H 2.853 3.283 -1.469; H 2.312 3.370 -3.143; C -0.814 2.112 -1.862; C -0.200 1.800 -0.715; H -0.963 3.139 -2.187; H -1.211 1.355 -2.535; H 0.137 2.656 -0.128"}}, {"species": "ZnMe(vinyl)", "name": "methyl(vinyl)zinc", "formula": "C3H6Zn", "spin": "singlet", "starts_relaxed": {"by the learned potential": 32, "by DFT, until clearly higher": 1}, "in_PBE0-D3(BJ)": {"bonds_to_the_centre": [{"ligand": "Me", "count": 1, "distances_Å": {"Zn–C": 1.922}, "bond_order": 0.57, "relaxed_force_constant_N_per_m": 233, "ligand's_intrinsic_charge_e": -0.58}, {"ligand": "vinyl", "count": 1, "distances_Å": {"Zn–C": 1.915}, "bond_order": 0.52, "relaxed_force_constant_N_per_m": 241, "ligand's_intrinsic_charge_e": -0.6}], "angles_degrees": {"C–Zn–C": [179]}, "centre's_charge_e": {"intrinsic": 1.19, "Bader": 0.84}, "dipole_moment_D": 0.16, "highest_filled_level_eV": -7.31, "orbital_gap_eV": 6.72, "zero_point_energy_kJ_per_mol": 201.4, "entropy_at_298_K_J_per_mol_K": 334, "strongest_harmonic_infrared_bands_[cm⁻¹,km/mol]": [[614, 52], [683, 63], [991, 39], [3098, 24], [3114, 26]], "atoms_Å": "Zn 0.000 0.000 0.000; C 0.138 1.148 -1.535; H 0.003 0.588 -2.463; H 1.117 1.631 -1.577; H -0.620 1.935 -1.508; C 0.927 -1.456 2.305; C -0.115 -1.140 1.534; H 1.930 -1.082 2.117; H 0.835 -2.109 3.171; H -1.072 -1.575 1.824"}}], "notes_on_the_results": {"remarks": ["The lowest dimer found is a loose pair, with no bonded bridge."]}, "run_times": ["search over shapes, conformers and spins, with the learned potential OrbMol-v2, 2 runs (10 to 20 atoms): 35 to 252 s each on 4 vCPUs (AMD EPYC).", "PBE0-D3(BJ) relaxations and vibrations, in the DFT code (20 atoms): 524 s on 8 vCPUs (AMD EPYC).", "single points in four functionals, with PBE0's charges and bond orders, in the DFT code (20 atoms): 203 s on 8 vCPUs (AMD EPYC).", "PBE0-D3(BJ) relaxations and vibrations, in the DFT code (10 atoms): 120 s on 4 vCPUs (AMD EPYC).", "single points in four functionals, with PBE0's charges and bond orders, in the DFT code (10 atoms): 92 s on 4 vCPUs (AMD EPYC).", "CCSD(T) in a triple-zeta basis, and MP2 in a quadruple-zeta one, in the DFT code (20 atoms): 28 s on one H200.", "CCSD(T) in a triple-zeta basis, and MP2 in a quadruple-zeta one, in the DFT code (10 atoms): 49 s on 8 vCPUs (AMD EPYC)."]}